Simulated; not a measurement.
{"title": "C₂H₂(g) → C₂H₂*, at a bare Si atom on otherwise H-covered 4H-SiC(0001)", "sort": "addition to dangling bonds", "process": "epitaxy on 4H-SiC from the vapour, or its doping, pretreatment or contamination", "equation": "C₂H₂(g) → C₂H₂*", "surface": "H-covered 4H-SiC(0001): the face that ends in Si. Each dangling bond bears H, except at the reacting site. The site is two neighbouring top atoms (Si and Si), of which the first bears nothing and the second H. The step takes place at the first of those two atoms. What it costs to uncover a site isn't counted. In the equation, * marks a group on the surface.", "molecules": ["acetylene"], "series": [{"series": "addition to dangling bonds, as the reaction changes (crystal: 4H-SiC; face: (0001); cover of the other sites: H; other atom's group: H; at a bare Si atom)", "what_changes": "the reaction", "here": "C₂H₂(g) → C₂H₂*"}, {"series": "addition to dangling bonds, as the face changes (reaction: C₂H₂(g) → C₂H₂*; crystal: 4H-SiC; cover of the other sites: H; other atom's group: H)", "what_changes": "the face", "here": "(0001), at a bare Si atom"}], "method": {"slab": "The slab has 8 atomic layers, and was built at the bulk's r²SCAN+rVV10 lattice constants. Its lowest two layers are held, as is the underside's ending of H. The top's reconstruction and cover were chosen, and weren't tested against others. For this record DFT relaxed all but the 36 held atoms of the slab's 119 (Si₄₈C₄₈H₂₃), in a periodic cell of 10.65 by 10.65 Å at 120° (0.98 nm²) that is 25 Å high.", "dft": "Plane-wave PAW DFT in our DFT code, with a cutoff of 510 eV (around which the plane waves fade out), a 2×2 mesh of k-points shifted from Γ by 0.5 and 0.5 of a step, Gaussian smearing of 0.02 eV and a dipole correction. Each gas is one molecule in a box, at the same cutoff. Structures were converged on r²SCAN+rVV10's own forces, to 0.03 eV/Å unless a doubt says otherwise, by our optimiser, in which a learned potential only chooses the next point. Each energy is then a single point with a search for lower electronic states, magnetic ones included. The values in HSE06-D3(BJ), rev-vdW-DF2, RPBE and ωB97M-V are such single points on r²SCAN+rVV10's structures, and not those methods' own minima or saddles. RPBE has no dispersion term, so can put a state that dispersion binds, as it does a large adsorbed molecule, far too high.", "search": "Paths were searched with the potential PET-MAD (PET-MAD-S 1.6, learned from r²SCAN without spin), with D3(BJ) added. From 1 choice of reacting atoms it relaxed 80 poses with the bonds half made, tried to climb from 10 of them to saddles, and drove the bonds from 10 other starts, and found 10 paths, repeats included. One of the lowest paths was then tried in DFT. Each saddle has a negative curvature in DFT, and was followed down on both sides. A lower path, or another reaction altogether, may exist. Any barrier between the gas and the path's start wasn't searched for in DFT.", "clusters": "A value “on a cluster” is the slab's in ωB97M-V, plus the named method's less ωB97M-V's on C5H11Si, which is cut from each structure around the reacting atoms, with H on its 9 cut bonds. A gas is its own cluster. Those runs are our DFT code's, all-electron and scalar-relativistic, with the functionals in x2c-TZVPPall with added diffuse functions, and with no counterpoise correction. CCSD(T) is on restricted Hartree–Fock orbitals, with a frozen core and frozen natural orbitals, in x2c-TZVPPall, and MP2 adds the step to x2c-QZVPPall with diffuse functions, without extrapolating. Whatever the cluster leaves out, such as most of a molecule's binding by dispersion, stays the hybrid's. As a test of the cut, the change from r²SCAN+rVV10 to ωB97M-V in the reaction energy differs by 0.08 eV between cluster and slab, or 6% of that value.", "zero_point_terms": "They are harmonic, from the vibrations of 11 atoms at and around the reacting bonds, with all the others held. Each is for r²SCAN+rVV10's own states, and needn't suit a method whose value is between others.", "warnings": "The optimiser's points go through the program's interface for dynamics, which can warn of a trajectory's energy whenever the search jumps to an unrelated structure. A real change of electronic state at a given structure shows against its single point, and is then listed as a doubt."}, "known_errors": ["This sort of step missed our check against measurements. Against the measured activation energy of acetylene's sticking on Si(001), with zero-point terms added and the lowest of our mechanisms, r²SCAN+rVV10 was 0.50 eV too low (311% of its size). On the same structures the error was 0.48 eV (302%) in HSE06-D3(BJ), 0.41 eV (255%) in rev-vdW-DF2, 0.01 eV (6%) in RPBE. An apparent activation energy of sticking is only a rough measure of the saddle's energy from the gas.", "In 94 random steps of this kind, a second search with two to four times the tries found a path more than 0.1 eV lower, or one with no barrier, in 6, where barriers averaged 1.0 eV. Six slower ones hadn't ended, and neither search can find a mechanism that wasn't among its routes.", "On our structures, mostly of non-metals, VASP's single points repeated 133 of r²SCAN+rVV10's barriers to 0.008 eV on average (1% of their mean size), and 159 reaction energies to 0.012 eV (1%). A finer k-mesh moved such values by under 0.01 eV on average (under 1%), and by 0.17 eV at most.", "Energies are electronic ones, extrapolated to no smearing, with no zero-point, thermal or entropy terms and no spin–orbit coupling. They hold for this slab and coverage, and the slab's size wasn't varied for this case."], "reacting_bonds": {"site_and_mechanism": "one C atom bonds to the bare site", "bonds_to_form": ["C120–Si5"]}, "outcome": "One saddle was found on the path.", "values": [{"quantity": "barrier", "definition": "The energy of the saddle less that of the path's start.", "eV": {"r²SCAN+rVV10": 0.06, "CCSD(T) on a cluster": 0.15, "HSE06-D3(BJ)": 0.06, "rev-vdW-DF2": 0.05, "RPBE": 0.2, "ωB97M-V": 0.11}, "agreement": "The slab's 4 methods with dispersion span 0.06 eV.", "zero_point_term_to_add_eV": {"r²SCAN+rVV10": -0.01}}, {"quantity": "saddle's energy from the gas", "definition": "The energy of the saddle less that of the reactants apart. It's negative where the saddle lies below the gas's level.", "eV": {"r²SCAN+rVV10": -0.09, "CCSD(T) on a cluster": -0.03, "HSE06-D3(BJ)": -0.15, "rev-vdW-DF2": -0.11, "RPBE": 0.28, "ωB97M-V": -0.08}, "agreement": "The slab's 4 methods with dispersion agree on the sign, and span 0.07 eV. RPBE, without dispersion, has the opposite sign to r²SCAN+rVV10.", "zero_point_term_to_add_eV": {"r²SCAN+rVV10": 0.0}}, {"quantity": "reverse barrier", "definition": "The energy of the saddle less that of the path's end.", "eV": {"r²SCAN+rVV10": 1.24, "CCSD(T) on a cluster": 1.16, "HSE06-D3(BJ)": 1.29, "rev-vdW-DF2": 1.02, "RPBE": 0.87, "ωB97M-V": 1.22}, "agreement": "The slab's 4 methods with dispersion span 0.27 eV, or 22% of r²SCAN+rVV10's value.", "zero_point_term_to_add_eV": {"r²SCAN+rVV10": -0.06}}, {"quantity": "largest rise", "definition": "Each method's own largest rise from one state to a later one, between the reactants and the products, among the states that it calculated. In r²SCAN+rVV10 it's from the path's start to the saddle.", "eV": {"r²SCAN+rVV10": 0.06, "CCSD(T) on a cluster": 0.15, "HSE06-D3(BJ)": 0.06, "rev-vdW-DF2": 0.05, "RPBE": 0.28, "ωB97M-V": 0.11}, "agreement": "The slab's 4 methods with dispersion span 0.06 eV.", "zero_point_term_to_add_eV": {"r²SCAN+rVV10": -0.01}}, {"quantity": "adsorption energy", "definition": "The energy of the path's start less that of the reactants apart. It's negative where the gas binds, before it reacts. Only places near the reacting sites were searched.", "eV": {"r²SCAN+rVV10": -0.15, "CCSD(T) on a cluster": -0.18, "HSE06-D3(BJ)": -0.21, "rev-vdW-DF2": -0.15, "RPBE": 0.08, "ωB97M-V": -0.19}, "agreement": "The slab's 4 methods with dispersion agree on the sign, and span 0.06 eV, or 40% of r²SCAN+rVV10's value. RPBE, without dispersion, has the opposite sign to r²SCAN+rVV10.", "zero_point_term_to_add_eV": {"r²SCAN+rVV10": 0.02}}, {"quantity": "reaction energy", "definition": "The energy of the path's end less that of the reactants apart. It's negative where the step releases energy. The product is the minimum in which this path ends, and may not be the lowest.", "eV": {"r²SCAN+rVV10": -1.33, "CCSD(T) on a cluster": -1.19, "HSE06-D3(BJ)": -1.44, "rev-vdW-DF2": -1.13, "RPBE": -0.59, "ωB97M-V": -1.3}, "agreement": "The slab's 4 methods with dispersion agree on the sign, and span 0.31 eV, or 23% of r²SCAN+rVV10's value. RPBE, without dispersion, has the same sign as r²SCAN+rVV10.", "zero_point_term_to_add_eV": {"r²SCAN+rVV10": 0.06}}], "rate_constants": {"about": "log₁₀ of rates in s⁻¹ over one saddle at one site, by harmonic transition-state theory. Each takes its method's energies, and r²SCAN+rVV10's quantum vibrations of the atoms that the zero-point terms cover, with those under 50 cm⁻¹ raised to that. The spread is that of the methods with dispersion. It isn't the whole error, since tunnelling, other paths, anharmonic motion and the other atoms' entropy are left out. None is given where a barrier is too low for the theory, or from a molecule that the method binds by under 3kT. They haven't been checked against measurements, and aren't rates of growth or etching.", "tables": [{"of": "From the gas over the saddle. It's for a free site and an ideal gas at 1 Torr, and holds while adsorbed molecules mostly desorb again. None is given where they would mostly fill the site.", "rates": [{"celsius": 1100, "log10_per_second": {"r²SCAN+rVV10": 4.3, "CCSD(T) on a cluster": 4.1, "HSE06-D3(BJ)": 4.5, "rev-vdW-DF2": 4.4, "RPBE": 3.0, "ωB97M-V": 4.3}, "spread_in_decades": 0.4}, {"celsius": 1350, "log10_per_second": {"r²SCAN+rVV10": 4.4, "CCSD(T) on a cluster": 4.2, "HSE06-D3(BJ)": 4.6, "rev-vdW-DF2": 4.4, "RPBE": 3.2, "ωB97M-V": 4.3}, "spread_in_decades": 0.4}, {"celsius": 1600, "log10_per_second": {"r²SCAN+rVV10": 4.4, "CCSD(T) on a cluster": 4.3, "HSE06-D3(BJ)": 4.6, "rev-vdW-DF2": 4.5, "RPBE": 3.4, "ωB97M-V": 4.4}, "spread_in_decades": 0.3}]}, {"of": "Backwards from the path's end over the saddle.", "rates": [{"celsius": 1100, "log10_per_second": {"r²SCAN+rVV10": 10.2, "CCSD(T) on a cluster": 10.5, "HSE06-D3(BJ)": 10.1, "rev-vdW-DF2": 11.0, "RPBE": 11.6, "ωB97M-V": 10.3}, "spread_in_decades": 0.9}, {"celsius": 1350, "log10_per_second": {"r²SCAN+rVV10": 11.0, "CCSD(T) on a cluster": 11.2, "HSE06-D3(BJ)": 10.8, "rev-vdW-DF2": 11.6, "RPBE": 12.1, "ωB97M-V": 11.0}, "spread_in_decades": 0.8}, {"celsius": 1600, "log10_per_second": {"r²SCAN+rVV10": 11.5, "CCSD(T) on a cluster": 11.7, "HSE06-D3(BJ)": 11.4, "rev-vdW-DF2": 12.1, "RPBE": 12.5, "ωB97M-V": 11.5}, "spread_in_decades": 0.7}]}]}, "notes": ["In the potential, 10 of the 10 paths that were found reached the product with no saddle."], "states": {"about": "All of these are r²SCAN+rVV10's, unless a key names another method. An atom's number is its place in the cell, and a bonded neighbour is any atom within about 1.3 times the sum of the covalent radii, which at a saddle can be a mere contact. Energies count from the surface before the step, with any arriving gas far away. An imaginary wavenumber is from DFT's curvature along a direction that the optimiser's model gave, so its size is a lower limit. Stiff vibrations are the harmonic ones above 1300 cm⁻¹, of the atoms around the reacting bonds alone. Bader's charges are left out where their basins were doubtful, and on a slab with covalent bonds between like atoms, where their signs can mislead. Löwdin's are on another scale, and are too positive by the electrons that their orbitals miss, as their mean shows. Atoms' moments are Hirshfeld's. A slab's gap and edges are those of the whole thin slab at its k-points, surface states and underside included, so they aren't the material's own. Those points omit Γ, so they can overstate even the slab's gap, and serve only to compare states. Where a molecule has no bound empty level, its LUMO is a state of its box. The dipole is the whole cell's, and is positive where its positive end is on top.", "in_order": [{"state": "the surface before the step", "is": "a minimum", "bonded_neighbours_Å": {"Si5": "C18 1.88, C19 1.88, C15 1.88"}, "bader_charges_e": {"Si5": 2.16}, "loewdin_charges_e": {"Si5": 0.8, "mean of all atoms": 0.04}, "moments_muB": {"cell": 1.0, "Si5": 0.59}, "gap_eV": {"r²SCAN+rVV10": 1.76, "HSE06-D3(BJ)": 2.19}, "band_edges_from_the_vacuum_eV": {"r²SCAN+rVV10": {"highest_filled": -5.33, "lowest_empty": -3.57}, "HSE06-D3(BJ)": {"highest_filled": -5.57, "lowest_empty": -3.38}}, "dipole_e_Å": -1.0}, {"state": "the arriving gas", "is": "a molecule of C₂H₂", "stiff_vibrations_per_cm": [2062, 3416, 3518], "bonded_neighbours_Å": {"C120": "H123 1.06, C121 1.20"}, "loewdin_charges_e": {"C120": -0.16, "mean of all atoms": 0.05}, "homo_lumo_gap_eV": {"r²SCAN+rVV10": 7.35, "HSE06-D3(BJ)": 7.76}}, {"state": "the path's start", "is": "a minimum", "energy_eV": -0.15, "lengths_Å": {"C120–Si5": 3.57}, "stiff_vibrations_per_cm": [2047, 3415, 3508], "bonded_neighbours_Å": {"Si5": "C19 1.88, C18 1.88, C15 1.88", "C120": "H123 1.06, C121 1.20"}, "loewdin_charges_e": {"Si5": 0.81, "C120": -0.16, "mean of all atoms": 0.04}, "moments_muB": {"cell": 1.0, "Si5": 0.55}, "gap_eV": {"r²SCAN+rVV10": 1.66, "HSE06-D3(BJ)": 2.09}, "dipole_e_Å": -0.96}, {"state": "the saddle", "is": "a saddle", "energy_eV": -0.09, "lengths_Å": {"C120–Si5": 2.85}, "imaginary_wavenumber_per_cm": 178, "stiff_vibrations_per_cm": [1954, 3391, 3476], "bonded_neighbours_Å": {"Si5": "C18 1.88, C19 1.88, C15 1.88", "C120": "H123 1.07, C121 1.21"}, "bader_charges_e": {"Si5": 2.21, "C120": -0.14, "sum over the atoms from the gas": -0.03}, "loewdin_charges_e": {"Si5": 0.83, "C120": -0.2, "mean of all atoms": 0.04}, "moments_muB": {"cell": 1.0, "Si5": 0.45, "C121": 0.2}, "gap_eV": {"r²SCAN+rVV10": 1.4, "HSE06-D3(BJ)": 1.79}, "dipole_e_Å": -0.92}, {"state": "the path's end", "is": "a minimum", "energy_eV": -1.33, "lengths_Å": {"C120–Si5": 1.88}, "stiff_vibrations_per_cm": [1629, 3028, 3250], "bonded_neighbours_Å": {"Si5": "C18 1.88, C120 1.88, C15 1.89, C19 1.89", "C120": "H123 1.10, C121 1.30, Si5 1.88"}, "bader_charges_e": {"Si5": 2.89, "C120": -0.7, "sum over the atoms from the gas": -0.72}, "loewdin_charges_e": {"Si5": 1.1, "C120": -0.44, "mean of all atoms": 0.04}, "moments_muB": {"cell": 1.0, "C121": 0.76}, "gap_eV": {"r²SCAN+rVV10": 2.6, "HSE06-D3(BJ)": 3.31}, "dipole_e_Å": -0.99}]}, "structures": {"about": "Positions in Å of the reacting groups and the atoms that hold them, with the vacuum along +z. The slab is periodic in its plane, so two bonded atoms may be printed a cell apart. The minima and saddles are r²SCAN+rVV10's.", "the path's start": "Si5 1.77 3.08 15.22; C15 0.88 1.53 14.62; C18 3.56 3.07 14.63; C19 0.88 4.62 14.62; C120 1.82 2.87 18.78; C121 2.97 3.04 19.07; H122 3.99 3.20 19.31; H123 0.79 2.71 18.55", "the saddle": "Si5 1.77 3.08 15.24; C15 0.88 1.53 14.63; C18 3.56 3.07 14.64; C19 0.88 4.62 14.63; C120 1.70 2.98 18.08; C121 2.80 3.10 18.57; H122 3.82 3.22 18.84; H123 0.64 2.85 17.99", "the path's end": "Si5 1.78 3.07 15.28; C15 0.89 1.54 14.64; C18 3.55 3.08 14.66; C19 0.89 4.61 14.64; C120 1.65 3.06 17.16; C121 2.61 3.10 18.05; H122 3.68 3.15 18.10; H123 0.62 2.99 17.54"}, "run_times": ["relaxations with the learned potential PET-MAD and D3(BJ) (119 atoms): 28 s on 8 vCPUs (Intel Xeon).", "search for the step's paths with the learned potential PET-MAD and D3(BJ) (123 atoms): 408 s on 16 vCPUs (AMD EPYC).", "r²SCAN+rVV10 relaxation in our DFT code, with the learned potential PET-MAD choosing the steps (119 atoms): 117 s on 16 vCPUs (AMD EPYC).", "r²SCAN+rVV10 single point in our DFT code, with a search for lower electronic states, 4 runs (119 to 123 atoms): 60 to 162 s each on 16 vCPUs (AMD EPYC).", "r²SCAN+rVV10 relaxation of a molecule in our DFT code, with the learned potential PET-MAD choosing the steps (4 atoms): 30 s on 8 vCPUs (AMD EPYC).", "r²SCAN+rVV10 single point of a molecule in our DFT code, with a search for lower electronic states (4 atoms): 27 s on 8 vCPUs (AMD EPYC).", "r²SCAN+rVV10 search for saddles and their ends in our DFT code, with the learned potential PET-MAD choosing the steps (123 atoms): 1,073 s on 16 vCPUs (AMD EPYC).", "rev-vdW-DF2 single point of a molecule in our DFT code, with a search for lower electronic states (4 atoms): 10 s on 8 vCPUs (AMD EPYC).", "RPBE single point of a molecule in our DFT code, with a search for lower electronic states (4 atoms): 5 s on 8 vCPUs (AMD EPYC).", "HSE06-D3(BJ) single point of a molecule in our DFT code, with a search for lower electronic states (4 atoms): 11 s on 8 vCPUs (AMD EPYC).", "ωB97M-V single point of a molecule in our DFT code, with a search for lower electronic states (4 atoms): 32 s on 8 vCPUs (AMD EPYC).", "rev-vdW-DF2 single point in our DFT code, with a search for lower electronic states (119 atoms): 53 s on 16 vCPUs (AMD EPYC).", "RPBE single point in our DFT code, with a search for lower electronic states (119 atoms): 67 s on 16 vCPUs (AMD EPYC).", "HSE06-D3(BJ) single point in our DFT code, with a search for lower electronic states (119 atoms): 13 s on one H200.", "ωB97M-V single point in our DFT code, with a search for lower electronic states (119 atoms): 38 s on one H200.", "rev-vdW-DF2 single points on 3 structures in our DFT code, with a search for lower electronic states (123 atoms): 174 s on 16 vCPUs (AMD EPYC).", "RPBE single points on 3 structures in our DFT code, with a search for lower electronic states (123 atoms): 228 s on 16 vCPUs (AMD EPYC).", "HSE06-D3(BJ) single points on 3 structures in our DFT code, with a search for lower electronic states (123 atoms): 42 s on one H200.", "ωB97M-V single points on 3 structures in our DFT code, with a search for lower electronic states (123 atoms): 93 s on one H200.", "r²SCAN+rVV10 force constants by finite differences in our DFT code, 4 runs (119 to 123 atoms): 591 to 1,142 s each on 16 vCPUs (AMD EPYC).", "r²SCAN+rVV10 force constants by finite differences in our DFT code (4 atoms): 42 s on 8 vCPUs (AMD EPYC).", "single points of a molecule or a capped cluster in HSE06-D3(BJ), ωB97M-V, r²SCAN+rVV10, in a triple-zeta basis, in our DFT code, 5 runs (4 to 17 atoms): 3 to 19 s each on 8 vCPUs (AMD EPYC, Intel Xeon).", "CCSD(T) of a molecule or a capped cluster in a triple-zeta basis, with MP2 in a quadruple-zeta one, in our DFT code, 2 runs (4 to 13 atoms): 5 to 184 s each on 8 vCPUs (AMD EPYC, Intel Xeon).", "CCSD(T) of a molecule or a capped cluster in a triple-zeta basis, with MP2 in a quadruple-zeta one, in our DFT code, 3 runs (17 atoms): 75 to 202 s each on 16 vCPUs (AMD EPYC, Intel Xeon)."]}